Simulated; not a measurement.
{"formula": "NiZn8", "space_group": "I4/mmm", "property": "optical response and colour of a metal", "method": {"name": "r²SCAN", "program": "dft", "known_error": "In our tests on 21 metals, its reflectance near 633 nm missed the measured one by 4 percentage points in the median, but by 19 to 28 in copper, TiN and AuAl₂, and in an earlier test by 38 in VN."}, "notes": ["The spectrum is that of independent particles, without local fields or spin–orbit coupling. The free electrons' damping isn't calculated, but taken as 0.1 eV. The transitions between bands are smeared by 0.1 eV, and their lifetimes, which would smooth peaks and dips, are left out.", "A reflectance is a flat surface's at normal incidence, and the colour is that of its mirror reflection in daylight. They and ε are means over polarisations. The film is free-standing and has that mean ε, and the sunlight is AM1.5G. The sphere is far smaller than the wavelength, and a value for a range is a mean over photon energy. The dip is the lowest clear local minimum from 390 to 750 nm, and its place is only rough.", "The lowest plasmon is taken as the first energy at which ε₁ rises through zero with an ε₂ under 2, or under 5 if that zero is sharp. The strongest peak of energy loss can lie far higher. Over 8 eV ε₁ often grazes zero, so the plasmon can be many eV wide, and another zero could have counted. Its energy hasn't been tested against measurement."], "structure": {"cell": {"a": 8.03, "c": 3.719}, "sites": [["Ni", "2a", 0, 0, 0], ["Zn", "8h", 0.3377, 0.3377, 0], ["Zn", "8i", 0.3293, 0, 0]], "relaxed_in": "r²SCAN", "starting_structure": "a calculated one from the Alexandria database"}, "values": {"unscreened_plasma_energy_of_free_electrons_eV": 7.88, "least_unscreened_plasma_energy_over_polarisations_eV": 7.53, "polarisation_of_plasmon_and_onset": "along c", "lowest_plasmon_eV": 12.74, "interband_onset_eV": null, "reflectance_percent": {"450 nm": 64, "550 nm": 71, "633 nm": 74, "650 nm": 76}, "permittivity_at_633_nm": {"ε1": -19, "ε2": 20}, "dip_in_reflectance": {"wavelength_nm": 420, "reflectance_percent": 59}, "interband_ε2": {"0.5 eV": 49, "0.75 eV": 49, "1 eV": 43, "1.25 eV": 44, "1.5 eV": 37, "2 eV": 19, "3 eV": 17, "5 eV": 3.9}, "plasmonic_quality_−ε1/ε2_at_633_nm": 0.93, "colour_CIELAB": {"L*": 87, "a*": 0, "b*": 6, "C*": 6}, "sunlight_absorbed_by_an_opaque_piece_percent": 24, "daylight_through_a_10_nm_film_percent": 19, "width_of_hyperbolic_range_eV": 0.0, "absorption_of_a_small_sphere_in_water_um2_per_um3": {"400 to 700 nm": 12, "700 to 1350 nm": 2.4}, "mean_interband_ε2_from_800_to_2500_nm": 44}, "ground_state": {"method": "r²SCAN", "program": "dft", "energy_above_hull_meV_per_atom": 71, "magnetic_order": "none"}, "notes_on_the_results": {"notes": ["The free electrons' plasma energy is 7.88 eV (7.5 across c and 8.5 along c). The plasmon is given for light polarised along c, where the crystal conducts best. With the transitions between bands, the lowest plasmon lies at 12.74 eV, where that polarisation's ε₁ rises through zero and ε₂, with the free electrons' part, is 0.94.", "For light polarised along c, the ε₂ of the transitions between bands is already over 1 at 0.3 eV, the lowest energy that is looked at, so no onset is given. A clear window, in which it stays under 1 just above the plasmon, is looked for only where the plasmon lies under 5 eV.", "The absorption of a small sphere of it in water has no strong, clear peak between 0.5 and 5 eV, but rises to 67 μm² per μm³ by 5 eV. The sphere's plasmon needs ε₁ near −3.5 and a small ε₂."]}, "run_times": {"this_property": ["r²SCAN single point with independent-particle optics (9 atoms, 648 k-points, 101 bands, k·p interpolation between the k-points): 70 s on 4 vCPUs (AMD EPYC)."]}}